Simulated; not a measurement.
{"material": "A free film of brookite (Pbca) TiO2 with (010) faces, 5 layers of cations thick, at its crystal's own lattice, bare", "series": ["A free film of brookite (Pbca) TiO2 with (010) faces, at its crystal's own lattice, bare. What changes is the thickness."], "method": "Plane-wave PAW DFT in VASP 6.6.1, with static nuclei and a 600 eV cutoff, on a neutral periodic film of Ti20O40 with 14 Å of vacuum and a dipole correction. It was cut from the crystal's r²SCAN+rVV10 structure (indexed on a cell of 9.167, 5.441 and 5.123 Å at 90.0°, 90.0° and 90.0°), with a face of 5.123 × 9.167 Å at 90.0°. Energies are on a 2×1 k-mesh that is shifted off Γ. Levels are on a 2×2 one with Γ, which can miss a band's edge, and so are HSE06's energies, as differences from r²SCAN+rVV10's. One-shot HSE06 is HSE06's energy and levels on r²SCAN+rVV10's orbitals, without self-consistency. There is no vibrational energy, substrate or electrode. The learned potential PET-MAD, with an electrostatic term of ours, relaxed 1145 arrangements of a face on 3 cuts of the crystal, with the inside held, and then 23 whole films. With its steps, r²SCAN+rVV10 relaxed 1 structure. No larger cell was searched, and no other phase unless the film fell into it. Every atom was free, with no symmetry. The other functionals' values are single points on that structure and on its crystal's. By our own marks, a film keeps its phase if at most a twentieth of its middle layers' bonds break, as few are new, and as vectors they lie within 0.35 Å of the crystal's on average. A bond that moves by over 1.2 Å counts as broken.", "known_errors": ["r²SCAN+rVV10's bare surface energies, as means over Wulff shapes, against 17 measured on oxides, nearly all by calorimetry on powders: 28% off on average (our mark is 25%), and 7 are too large in size; the changes between them are 79% off (mark 50%), and 37 of 49 go the right way. This missed our marks. The measurements disagree too: monoclinic ZrO2 has 3.45 J/m² by its heat of solution (Radha et al., 2009), and 1.93 by that of adsorbing water (Drazin and Castro, 2015).", "r²SCAN+rVV10's shifts of the outer atoms, against 18 from diffraction on TiO2, Al2O3, MgO and ZnO: 64% off on average (our mark is 40%), and 12 are too large in size; 16 of 18 have the right sign. This missed our marks.", "The crystals' ionisation energies in HSE06, one-shot or self-consistent, against 9 from photoemission on oxides and GaN: 7% off on average (our mark is 10%), and 3 are too large in size; the changes between them are 71% off (mark 50%), and 24 of 27 go the right way. This missed our marks.", "A search with twice the effort, from another seed, found a lower form, by over 0.02 J/m², in 0 of 40 bare films that keep their phase. The largest gain was 0.00 J/m², or 0% of their mean surface energy.", "The records give the forms so found, but a film with no such start may have missed as much.", "In PBEsol, Quantum ESPRESSO's energies for each area differ from VASP's by 1.1% on average, in 82 of our bare films.", "On average over the 83 of our bare TiO2 films that had both, one-shot HSE06 differs from self-consistent HSE06 by 1.2% in the energy for each area, -0.04 eV (-0.4%) in the ionisation energy and +0.40 eV (+10.1%) in the gap.", "All these functionals put the anatase, brookite and α-PbO₂-type crystals under rutile, but calorimetry has the first two 27 and 7 meV per cation over it (Ranade et al., 2002), so comparisons of TiO2's phases are biased against rutile."], "thickness_at_the_crystal's_density_nm": 1.36, "r²SCAN+rVV10_phase": "Of the 48 bonds that its middle has as cut, it has broken 0, and it has made 0 new. As vectors they lie 0.07 Å from the crystal's. The coordination there is 5.6. So it keeps its phase.", "energies": {"about": "The film's energy over that of its crystal, for the area of its two faces, so it's their mean.", "surface_energy_J_per_m2": {"r²SCAN+rVV10": 1.279, "r²SCAN": 1.058, "PBEsol": 0.947, "LDA": 1.191, "one-shot HSE06": 0.906, "spread_as_percent_of_the_main_value": 29}, "the_compound's_usual_phase": "rutile (P4₂/mnm)", "the_film's_energy_over_that_phase's_crystal_meV_per_cation": {"r²SCAN+rVV10": 359.1, "r²SCAN": 281.5, "PBEsol": 235.7, "LDA": 317.5, "one-shot HSE06": 222.9}, "its_own_crystal's_part_of_that_meV_per_cation": {"r²SCAN+rVV10": -15.8, "r²SCAN": -28.7, "PBEsol": -41.9, "LDA": -31.7, "one-shot HSE06": -42.7}}, "r²SCAN+rVV10_stress": {"about": "The film's stress beyond its crystal's, as the mean of its two faces. It's positive where a face would shrink, and x is along the cell's first axis.", "surface_stress_N_per_m": {"xx": 0.75, "yy": -2.17, "xy": 0.0}}, "levels_eV": {"the_top's_vacuum_over_the_bottom's": {"r²SCAN+rVV10": 0.0, "r²SCAN": 0.0, "PBEsol": 0.0, "LDA": 0.0}, "about_the_edges": "Against the vacuum beside each face. The film's own edges are its last filled and first empty levels, wherever in the film they lie. The crystal's edges are those of the bulk, placed by the mean potential at the middle layers' cations, so they leave out surface states and confinement.", "the_film's_own_edges": {"r²SCAN+rVV10": {"top": {"ionisation_energy": 7.62, "electron_affinity": 4.43}, "bottom": {"ionisation_energy": 7.63, "electron_affinity": 4.43}, "gap": 3.2}, "one-shot HSE06": {"top": {"ionisation_energy": 8.32, "electron_affinity": 3.59}, "bottom": {"ionisation_energy": 8.33, "electron_affinity": 3.59}, "gap": 4.73}}, "the_crystal's_edges": {"r²SCAN+rVV10": {"top": {"ionisation_energy": 7.43, "electron_affinity": 4.71}, "bottom": {"ionisation_energy": 7.43, "electron_affinity": 4.71}, "gap": 2.72}, "one-shot HSE06": {"top": {"ionisation_energy": 8.11, "electron_affinity": 3.88}, "bottom": {"ionisation_energy": 8.11, "electron_affinity": 3.88}, "gap": 4.23}}}, "r²SCAN+rVV10_structure": {"about": "Coordinations are Hoppe's effective ones, with their weighted bond lengths. An anion's charge is Bader's, with its hydrogens'. A face's anions are those down to 1.2 Å under its outer layer of cations.", "space_group_within_0.05_A": "P2_1/c", "its_cut_leaves_two_like_faces": true, "the_crystal": {"coordination": 5.8, "bond_A": 1.943, "bader_charge_e": 2.35, "anions": ["16 O on 3 cations at 1.96 Å, -1.18 e"]}, "layers_of_cations_from_the_top": {"coordination": [4.5, 5.5, 5.6, 5.5, 4.5], "bond_A": [1.873, 1.931, 1.938, 1.931, 1.873], "bader_charge_e": [2.26, 2.33, 2.34, 2.33, 2.26]}, "spacings_between_them_A": [2.693, 2.722, 2.722, 2.693], "their_changes_from_the_crystal's_percent": [-1.0, 0.0, 0.0, -1.0], "each_face's_anions_and_any_foreign_ones_inside": {"top": ["4 O on 2 cations at 1.83 Å, -1.08 e", "4 O on 3 cations at 1.94 Å, -1.17 e"], "bottom": ["4 O on 2 cations at 1.83 Å, -1.08 e", "4 O on 3 cations at 1.94 Å, -1.17 e"]}, "cell_A": [[5.123, 0.0, 0.0], [0.0, 9.167, 0.0], [0.0, 0.0, 26.8]], "fractional_positions": {"O": "0.3907 0.9933 0.7393; 0.1106 0.4933 0.7393; 0.5731 0.2733 0.7308; 0.9282 0.7733 0.7308; 0.0676 0.2280 0.6820; 0.4337 0.7281 0.6819; 0.6987 0.0120 0.6696; 0.8026 0.5120 0.6696; 0.3104 0.5094 0.6318; 0.1909 0.0094 0.6318; 0.5584 0.2383 0.6278; 0.9429 0.7383 0.6278; 0.4562 0.7704 0.5785; 0.0452 0.2704 0.5785; 0.8188 0.9924 0.5705; 0.6824 0.4924 0.5705; 0.1853 0.4905 0.5303; 0.3158 0.9905 0.5303; 0.5426 0.2678 0.5236; 0.9587 0.7678 0.5236; 0.4587 0.7337 0.4764; 0.0426 0.2337 0.4764; 0.6854 0.0110 0.4697; 0.8160 0.5109 0.4697; 0.3189 0.5090 0.4295; 0.1824 0.0091 0.4295; 0.9561 0.7310 0.4215; 0.5451 0.2310 0.4215; 0.0583 0.2632 0.3722; 0.4429 0.7632 0.3722; 0.8103 0.9920 0.3682; 0.6907 0.4920 0.3682; 0.1984 0.4895 0.3305; 0.3026 0.9894 0.3305; 0.5673 0.2734 0.3181; 0.9338 0.7735 0.3180; 0.0727 0.2281 0.2692; 0.4284 0.7281 0.2692; 0.8908 0.5082 0.2607; 0.6102 0.0082 0.2607", "Ti": "0.8751 0.3688 0.7125; 0.6262 0.8688 0.7125; 0.4064 0.1420 0.6917; 0.0949 0.6420 0.6916; 0.8847 0.1278 0.6183; 0.6165 0.6278 0.6183; 0.1306 0.8687 0.5848; 0.3707 0.3687 0.5848; 0.8680 0.3717 0.5176; 0.6334 0.8717 0.5176; 0.3679 0.1297 0.4824; 0.1333 0.6297 0.4824; 0.6306 0.6327 0.4152; 0.8706 0.1327 0.4152; 0.1166 0.8737 0.3817; 0.3846 0.3736 0.3817; 0.9061 0.3596 0.3084; 0.5950 0.8596 0.3084; 0.3748 0.1327 0.2876; 0.1263 0.6327 0.2876"}}, "run_times": ["a crystal's r²SCAN+rVV10 relaxation in VASP, with steps from PET-MAD (24 atoms): 976 s on 16 vCPUs (Intel Xeon).", "a search of the faces with the learned potential PET-MAD, 3 runs (60 atoms): 258 to 660 s each on 16 vCPUs (AMD EPYC, Intel Xeon).", "a film's r²SCAN+rVV10 relaxation in VASP, with steps from PET-MAD (60 atoms): 1,023 s on 16 vCPUs (AMD EPYC).", "relaxations with the learned potential PET-MAD (60 atoms): 34 s on 8 vCPUs (AMD EPYC).", "a film's single points in VASP, in r²SCAN+rVV10, r²SCAN, PBEsol and the LDA, with Bader's charges by critic2 (60 atoms): 2,360 s on 16 vCPUs (AMD EPYC).", "a film's one-shot HSE06 single point in VASP, after one in r²SCAN+rVV10 (60 atoms): 1,237 s on 16 vCPUs (AMD EPYC).", "a crystal's single points in VASP, in r²SCAN+rVV10, r²SCAN, PBEsol and the LDA, with Bader's charges by critic2, 2 runs (6 to 24 atoms): 170 to 561 s each on 8 vCPUs (AMD EPYC).", "a crystal's one-shot HSE06 single point in VASP, after one in r²SCAN+rVV10, 2 runs (24 atoms): 275 to 318 s each on 16 vCPUs (AMD EPYC).", "a crystal's single points in VASP, in r²SCAN+rVV10, r²SCAN, PBEsol and the LDA, with Bader's charges by critic2 (24 atoms): 640 s on 16 vCPUs (AMD EPYC).", "a crystal's r²SCAN+rVV10 relaxation in VASP, with steps from PET-MAD (6 atoms): 218 s on 8 vCPUs (AMD EPYC).", "a crystal's one-shot HSE06 single point in VASP, after one in r²SCAN+rVV10 (6 atoms): 351 s on 8 vCPUs (AMD EPYC)."]}